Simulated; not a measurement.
{"formula": "CrGa", "space_group": "R-3m", "property": "orbital make-up of the electronic states", "method": {"name": "r²SCAN, with Löwdin's projections of the states", "program": "our DFT code", "known_error": "In our tests on 61 crystals, our DFT code and VASP agreed within 0.05 eV on a centre and 1 point on a share nine times in ten, but another choice of orbitals often changes a share by 10 to 60% of itself, and typically moves a centre by 0.1 eV, or by 0.3 for an early metal's d and 0.7 for a metal's p."}, "notes": ["Our DFT code projects the states on free atoms' orbitals, made orthogonal by Löwdin's method, and our own script averages over energy, so counts and shares are approximate.", "A shell's centre is the mean energy of the middle 80% of its filled states, over all its element's atoms, and its marks are the means around their 10% and 90% points. Its count includes its share of the bonds, so a formally empty shell has one too.", "Energies are from the Fermi level, and states are counted down to −17 eV. A shell may have gaps between its marks, so its centre is a mean and needn't be a level. Weight in a distant band can pull a mark far out, and the centre too.", "Densities of states are of both spins, and are converged to about 5%, except beside narrow peaks and in dips. Those at the Fermi level are averaged over about 0.1 eV, so beside a steep edge they take in its tail.", "The rest of the states lies in shells that aren't named, such as most elements' outer s, or in no orbital, as between the atoms. Most metals' empty p shells aren't projected on, so their neighbours' counts and shares take in part of that weight.", "The remaining notes are on the crystal's structure and ground state.", "A real form can lie above another if it is made at high pressure or temperature. DFT can also misrank two forms, as r²SCAN puts rutile above anatase, and hcp Co above bcc.", "r²SCAN puts the magnetic metals Cr, Fe and Co too low in energy beside many of their compounds, so one that has been made can seem unstable, most of all where that element is among its competing phases.", "r²SCAN can give a metal moments that are too large, or that the real one lacks, and can choose the wrong order.", "r²SCAN's large moments on Cr made several metals' volumes over 5% too large in our tests."], "values": {"filled_shells": {"Cr 3d": {"electrons_per_atom": 5.0, "centre_eV": -2.26, "lower_mark_eV": -4.3, "upper_mark_eV": -0.8}, "Ga 4s": {"electrons_per_atom": 1.1, "centre_eV": -6.68, "lower_mark_eV": -9.7, "upper_mark_eV": -2.3}, "Ga 4p": {"electrons_per_atom": 2.2, "centre_eV": -3.62, "lower_mark_eV": -8.1, "upper_mark_eV": -0.9}}, "states_at_the_fermi_level_per_eV_per_atom": 0.34, "mean_states_per_eV_per_atom_in_ranges_from_the_fermi_level": {"−1.5 to 0 eV": 0.55, "−0.3 to 0 eV": 0.33, "0 to 0.3 eV": 0.46, "0 to 1.5 eV": 0.6}, "shares_at_the_fermi_level_percent": {"Cr 3d": 61, "Ga 4p": 26, "Ga 4s": 7, "the rest": 6}, "states_at_the_fermi_level_per_eV_per_atom_of_its_element": {"Cr 3d": 0.41, "Ga 4s": 0.049, "Ga 4p": 0.17}}, "structure": {"cell": {"a": 12.985, "c": 7.963}, "sites": [["Cr", "3a", 0, 0, 0], ["Cr", "18h", 0.0744, 0.9256, 0.2527], ["Cr", "18h", 0.1196, 0.8804, 0.5779], ["Ga", "3b", 0, 0, 0.5], ["Ga", "18f", 0.3814, 0, 0], ["Ga", "18h", 0.115, 0.885, 0.9229]], "relaxed_in": "r²SCAN", "starting_structure": "a calculated one from the Materials Project"}, "ground_state": {"method": "r²SCAN", "program": "our DFT code", "energy_above_hull_meV_per_atom": 59, "magnetic_order": "ferrimagnetic"}, "notes_on_the_results": {"notes": ["Within 1.5 eV of the Fermi level the density of states, per eV and atom and averaged over about 0.1 eV, is highest (1.02) at the lower end of that range. Within 1.5 eV of the Fermi level it is lowest (0.33) at −0.05 eV.", "The remaining notes are on the crystal's structure and ground state.", "The crystal lies 59 meV per atom above another structure of this formula, one built by analogy with a form of MnGa, in space group P4/mmm."]}, "run_times": {"this_property": ["Our DFT code, r²SCAN single point with density of states (26 atoms, 6×6×6 k-mesh, 10×10×10 k-mesh for the density of states, spin-polarised): 2.6 min on 16 vCPUs (AMD EPYC)."]}}